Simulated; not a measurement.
{"formula": "BaGeTe2", "space_group": "C2/c", "property": "electronic permittivity and Born charges", "method": {"name": "HSE06 perturbation theory, with the ions held, on the structure from r²SCAN+rVV10", "program": "dft", "known_error": "In our tests of HSE06 on 19 crystals without moments, the electronic permittivity was typically 2% from the measured one, and at worst 35% too low."}, "notes": ["The indices and the reflectance, at normal incidence, hold well below the gap and above the vibrations, and the polarisability is by Clausius and Mossotti's relation. A single permittivity is a mean over directions, and the single index and the reflectance follow from the mean electronic permittivity. The principal indices are listed lowest first, and the birefringence is their spread.", "Tensors have x along a and y in the plane of a and b, and a Born tensor is that of the atom at its site's listed position, with a row for each direction of the field.", "The structure's stability wasn't tested in HSE06.", "The values leave out spin–orbit coupling.", "The remaining notes are on the crystal's structure and ground state.", "The gap in r²SCAN+rVV10 is typically 20 to 30% too narrow, by our tests."], "caution": "Some of these results are doubtful; see the notes after them.", "values": {"electronic_permittivity": 7.77, "refractive_index": 2.79, "principal_refractive_indices": [2.506, 2.682, 3.136], "birefringence": 0.631, "reflectance_below_the_gap": 0.223, "electronic_polarisability_Å3_per_formula_unit": 25.2, "electronic_permittivity_tensor": [[7.44, 0, -0.77], [0, 6.28, 0], [-0.77, 0, 9.59]], "born_charges_e": [{"site": "Ba", "mean": 2.63, "tensor": [[2.47, 0, 0.54], [0, 2.74, 0], [0.19, 0, 2.7]]}, {"site": "Ge", "mean": 2.44, "tensor": [[2.38, 0, -0.87], [0, 0.89, 0], [-0.64, 0, 4.05]]}, {"site": "Te", "mean": -2.54, "tensor": [[-2.42, 0.43, 0.17], [0.1, -1.82, 0.46], [0.22, 0.17, -3.37]]}]}, "structure": {"cell": {"a": 9.055, "b": 10.294, "c": 7.645, "beta": 121.36}, "sites": [["Ba", "4e", 0, 0.1373, 0.25], ["Ge", "4e", 0, 0.5649, 0.25], ["Te", "8f", 0.223, 0.396, 0.2202]], "relaxed_in": "r²SCAN+rVV10", "starting_structure": "a calculated one from the Alexandria database"}, "ground_state": {"method": "r²SCAN+rVV10", "program": "dft", "energy_above_hull_meV_per_atom": 141, "magnetic_order": "none"}, "notes_on_the_results": {"notes": ["Those differ slightly, which adds to the error of any difference between the runs, and can by itself fail a check.", "The field's first k-mesh was too coarse, so HSE06's response is from a finer one."]}, "run_times": {"this_property": ["HSE06 single point (8 atoms, 16 k-points): 21 s on 16 vCPUs (Intel Xeon).", "HSE06 DFPT permittivity and Born charges with their ground state (8 atoms, 16 k-points): 17 min on 16 vCPUs (Intel Xeon).", "r²SCAN DFPT permittivity and Born charges with their ground state (8 atoms, 16 k-points): 3.2 min on 4 vCPUs (Intel Xeon).", "r²SCAN DFPT permittivity and Born charges with their ground state (8 atoms, 48 k-points, 160-point k-mesh for the density and further k-points of its own for the field's response): 67 s on 16 vCPUs (Intel Xeon).", "HSE06 DFPT permittivity and Born charges with their ground state (8 atoms, 60 k-points, further k-points of its own for the field's response): 4.7 min on 32 vCPUs (Intel Xeon).", "Together these used 7.8 vCPU-hours."]}}